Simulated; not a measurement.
{"step": "H in the O vacancy → the vacancy + H on a nearby anion, in a cell of charge +1", "site": "a vacancy of O", "place": "1.7 Å into the amorphous Al₂O₃ from interface 1, monolayer WSe₂ under amorphous Al₂O₃", "stack": "amorphous Al₂O₃ on monolayer WSe₂", "series": ["the reactions of one O vacancy (at O147, a vacancy of O) in a stack of amorphous Al₂O₃ on monolayer WSe₂, by the reagent", "the step H in the O vacancy → the vacancy + H on a nearby anion, in a cell of charge +1, at the O vacancy of amorphous Al₂O₃ in a stack of amorphous Al₂O₃ on monolayer WSe₂, by its depth at interface 1, monolayer WSe₂ under amorphous Al₂O₃"], "model": "The clean cell has 220 atoms and is 13.2 × 11.4 Å in the plane. It repeats 6 Å of monolayer WSe₂ and 13 Å of amorphous Al₂O₃, with no vacuum. The periodic stack alternates unstrained monolayer WSe₂ with amorphous Al₂O₃, whose outermost O atoms are 11 Å apart, across van der Waals gaps. The oxide's faces have 2.7 H atoms per nm², in six hydroxyl groups and one water molecule that is bound to Al. The oxide was melted and quenched alone, between flat walls, on the learned potential NEP89, and then annealed on the learned potential PET-MAD, while a restraint kept the film from polarising along the normal. This one was chosen from 8 that r²SCAN+rVV10 relaxed, by their energies, gaps, built-in fields and odd coordinations. r²SCAN+rVV10 aged it by keeping whichever of 126 local disturbances lowered it, and relaxed its atoms and its period. It is one model of many possible local structures.", "method": "Plane-wave PAW DFT in our DFT code, with waves that fade out about a cutoff of 510 eV and end at 561, the one k-point (¼, ¼, ¼) and 0.01 eV of Gaussian smearing. A model of springs sketched routes for this step, with its possible partners and the sides from which they meet. A learned potential followed those, and proposed 4 routes. The meta-GGA r²SCAN took a single point at each one's top, and relaxed the ends of the lowest 2, with all atoms free in a fixed lattice. It ran a climbing-image nudged elastic band of five inner images on 1 of them. The screened hybrid HSE06 then relaxed that route's ends and band again. The values in the double range-separated hybrid HISS are single points on HSE06's structures. In this stack r²SCAN has rVV10 and HSE06 has D3(BJ), and the others have no dispersion. A charge's periodic images are removed by this study's own solution of Komsa and Pasquarello's model for layered dielectrics. A band edge is the bulk's in the same functional, lined up by the potential in its layer. In the model that corrects for periodic images, the sheet has its bulk crystal's permittivities over one layer's spacing, and a further 0.6 Å of vacuum, with smoothed edges, parts it from the insulator on each side. That width was fitted to the far atoms' potentials in 58 charged states of such stacks with glasses, and in five with h-BN. Every functional's start, top and end were solved with a search for lower electronic states. This is one step at one site of one model, and another mechanism can be lower. The energies have no vibrations, tunnelling or temperature.", "known_errors": "Against 10 measured activation energies of H₂'s reaction with dangling bonds and of the H's loss, with zero-point terms, HSE06 was 0.35 eV off on average (16% of their size). That missed our marks, but beat predicting no change between like cases. The others' mean misses were: HISS 0.36 eV (17%), r²SCAN 0.39 eV (18%). At the Si and Ge of a channel, its barriers counted from H₂ in the gas were on average 0.33 eV too low (21%), and its energies to free an H atom 0.48 eV too high (18%). Some of the measured barriers count from H₂ dissolved in the oxide, which could move that first error by 0.1 eV (6%) either way. Those are all in Si, SiGe, SiC or SiO₂, and no other material's, passivant's or step's energy was checked. In 162 cases drawn at random, a wider search from another seed found a top over 0.1 eV lower in r²SCAN for 11, by up to 1.05 eV (65% of its barrier). In 124 cases, VASP's r²SCAN barrier on the same structures differed by 0.01 eV on average (0.9%).", "notes": ["In HSE06 and r²SCAN an atom over 5 Å away moves by over 0.4 Å between the ends, so the energies may include a change in the stack itself."], "conventions": "The reaction energy is the end's less the start's. Each is this route's own local minimum, with the reactants or the products side by side, and their lowest form can lie well under it. Atoms keep their numbers in the clean stack, but for added ones and the site's own H, which follow those, and z runs across the layers. Each near atom is given in one periodic image, so a bond may cross the cell's edge. An IAO charge is an atom's charge in our DFT code's intrinsic atomic orbitals. This thin cell's gap is wider than the bulk's, so it can hold a carrier on atoms that it would leave in a thick layer.", "bonds_in_HSE06": {"broken": ["Al63–O176", "Al98–H221", "Al106–O156", "Al106–H221"], "formed": ["Al98–Al106", "O176–H221"]}, "barrier_eV": {"HSE06": 1.48, "HISS": 1.6, "r²SCAN": 1.53}, "reverse_barrier_eV": {"HSE06": 1.21, "HISS": 1.29, "r²SCAN": 1.04}, "reaction_energy_eV": {"HSE06": 0.28, "HISS": 0.31, "r²SCAN": 0.49}, "agreement_of_the_functionals": {"spread_of_the_barrier": "0.12 eV, or 8% of HSE06's barrier", "all_give_the_reaction_energy_one_sign": true}, "paths": {"HSE06": {"distance_along_it_angstrom": [0.0, 0.67, 2.58, 3.92, 5.07, 6.45, 8.22], "uncorrected_energy_eV": [0.0, 0.0, 0.03, 0.21, 1.47, 0.28, 0.27], "lengths_angstrom": {"Al63–O176": [1.94, 1.95, 1.95, 2.25, 2.47, 2.63, 2.63], "Al98–Al106": [3.12, 3.12, 3.11, 3.18, 2.94, 2.7, 2.7], "Al98–H221": [1.65, 1.65, 1.65, 1.71, 1.82, 2.39, 2.4], "Al106–O156": [2.02, 2.02, 2.04, 2.95, 2.99, 3.11, 3.13], "Al106–H221": [1.68, 1.68, 1.67, 1.59, 1.94, 2.77, 2.78], "O176–H221": [2.52, 2.52, 2.52, 2.31, 1.33, 1.0, 1.0]}}, "r²SCAN": {"distance_along_it_angstrom": [0.0, 1.42, 2.8, 4.28, 5.35, 6.64, 7.71], "uncorrected_energy_eV": [0.0, 0.01, 0.14, 1.52, 0.5, 0.49, 0.48], "lengths_angstrom": {"Al63–O176": [1.95, 1.95, 2.1, 2.45, 2.62, 2.64, 2.63], "Al98–Al106": [3.12, 3.12, 3.16, 2.93, 2.72, 2.71, 2.7], "Al98–H221": [1.65, 1.65, 1.69, 1.82, 2.38, 2.4, 2.4], "Al106–O156": [2.03, 2.05, 2.68, 2.98, 3.08, 3.11, 3.12], "Al106–H221": [1.68, 1.67, 1.63, 1.96, 2.74, 2.77, 2.78], "O176–H221": [2.52, 2.51, 2.44, 1.32, 1.0, 1.0, 1.0]}}}, "hydrogen's_vibrations_in_r²SCAN": {"moving_atoms_with_all_others_held": ["H221"], "harmonic_modes_per_cm": {"start": [745, 983, 1993], "top": ["1240i", 854, 1420], "end": [979, 1282, 2831]}, "zero_point_energy_to_add_eV": {"barrier": {"H": -0.09, "D": -0.063}, "reverse_barrier": {"H": -0.175, "D": -0.124}, "reaction_energy": {"H": 0.085, "D": 0.06}}}, "rates": {"about": "Estimates as (kT/h) exp(−barrier/kT), with any zero-point term above, and with no entropy or tunnelling. They are for atoms that already lie as at that end, so the supply of a reactant isn't in them. A barrier under 0.15 eV has none, nor has a path with no top between its ends, or an end that is held or that lies over a dip. The isotope ratio is from the harmonic partition functions of the modes above. An error of 0.1 eV is a factor of 18 at 125 °C, and of 6 at 400 °C.", "forward at 125 °C": {"log10_per_second": {"HSE06": -4.7, "HISS": -6.2, "r²SCAN": -5.3}, "spread_in_decades": 1.5, "rate_over_that_with_D_for_every_moving_H": 2.3}, "forward at 400 °C": {"log10_per_second": {"HSE06": 2.7, "HISS": 1.8, "r²SCAN": 2.4}, "spread_in_decades": 0.9, "rate_over_that_with_D_for_every_moving_H": 1.7}, "reverse at 125 °C": {"log10_per_second": {"HSE06": -0.2, "HISS": -1.2, "r²SCAN": 2.0}, "spread_in_decades": 3.2, "rate_over_that_with_D_for_every_moving_H": 4.4}, "reverse at 400 °C": {"log10_per_second": {"HSE06": 5.4, "HISS": 4.8, "r²SCAN": 6.7}, "spread_in_decades": 1.9, "rate_over_that_with_D_for_every_moving_H": 2.4}}, "electrons_in_HSE06": {"gap of monolayer WSe₂, eV": 1.75, "start": {"iao_charges": {"H221": -0.25, "Al106": 1.23, "Al98": 1.25, "Al92": 1.35, "O176": -0.89}}, "top": {"iao_charges": {"H221": 0.19, "Al106": 0.91, "Al98": 1.16, "Al92": 1.35, "O176": -0.85}}, "end": {"iao_charges": {"H221": 0.38, "Al106": 0.83, "Al98": 0.97, "Al92": 1.33, "O176": -0.77}}}, "ends_in_HSE06": {"start": [{"atom": "H221", "bonds_angstrom": {"Al98": 1.651, "Al106": 1.677}, "bond_angles_degrees": [139.2]}, {"atom": "Al106", "bonds_angstrom": {"H221": 1.677, "O184": 1.811, "O191": 1.925, "O116": 1.971, "O156": 2.024}}, {"atom": "Al98", "bonds_angstrom": {"H221": 1.651, "O193": 1.722, "O128": 1.761, "O176": 1.842, "O114": 2.191}}, {"atom": "Al92", "bonds_angstrom": {"O114": 1.737, "O208": 1.765, "O116": 1.793, "O115": 1.838}, "bond_angles_degrees": [96.2, 102.9, 104.3, 110.0, 116.8, 125.2]}, {"atom": "O176", "bonds_angstrom": {"Al98": 1.842, "Al74": 1.887, "Al63": 1.944, "Al73": 2.025}, "bond_angles_degrees": [88.8, 91.8, 95.7, 98.8, 121.0, 139.9]}], "end": [{"atom": "H221", "bonds_angstrom": {"O176": 0.997}}, {"atom": "Al106", "bonds_angstrom": {"O184": 1.82, "O116": 1.862, "O191": 2.031, "Al98": 2.698}, "bond_angles_degrees": [76.6, 84.8, 97.6, 114.4, 116.4, 145.5]}, {"atom": "Al98", "bonds_angstrom": {"O193": 1.75, "O128": 1.804, "O176": 1.955, "O114": 2.094, "Al106": 2.698}}, {"atom": "Al92", "bonds_angstrom": {"O114": 1.742, "O208": 1.762, "O116": 1.791, "O115": 1.825}, "bond_angles_degrees": [96.3, 100.4, 105.0, 111.0, 114.5, 130.1]}, {"atom": "O176", "bonds_angstrom": {"H221": 0.997, "Al74": 1.922, "Al98": 1.955, "Al73": 2.079}, "bond_angles_degrees": [89.5, 89.9, 103.9, 114.9, 126.3, 131.6]}]}, "near_atoms_in_HSE06_angstrom": {"start": {"H221": [-0.63, -0.9, -0.81], "O176": [-0.62, 1.17, 0.63], "Al98": [-1.76, -0.2, 0.16], "Al106": [0.9, -1.58, -0.7], "O156": [1.57, 0.33, -0.52], "Al63": [0.94, 2.1, -0.06], "O193": [-2.13, -0.74, 1.75], "O128": [-2.85, 0.94, -0.62], "Al74": [-0.69, 1.95, 2.34], "Al73": [-1.97, 2.49, -0.1], "O157": [-0.44, 2.86, -1.0], "O184": [2.6, -1.91, -1.24], "O191": [1.49, -2.69, 0.75], "Al65": [3.2, -0.36, -0.44], "O116": [-0.22, -3.17, -1.02], "O197": [0.55, 1.0, 3.24], "O114": [-3.02, -1.85, -0.54], "O152": [0.72, 3.01, 1.72], "Al94": [-1.33, -2.18, 2.59], "O167": [-2.3, 2.55, 1.73], "Al92": [-1.93, -3.2, -0.49], "O208": [-1.59, -3.41, 1.23], "H216": [-0.3, 3.64, -1.55], "Al75": [-4.53, 0.9, -0.2], "Al95": [-3.74, -0.65, 2.67]}, "top, those over 0.1 Å from the start": {"H221": [0.0, 0.0, 0.0], "O176": [-0.58, 1.04, 0.58], "Al98": [-1.78, -0.36, 0.12], "Al106": [0.74, -1.68, -0.63], "O156": [1.98, 1.03, -0.48], "Al63": [1.25, 2.54, -0.14], "O128": [-2.79, 0.87, -0.66], "Al74": [-0.55, 1.92, 2.26], "Al73": [-1.87, 2.4, -0.14], "O157": [-0.34, 2.93, -0.95], "O184": [2.45, -1.65, -1.16], "Al65": [3.21, -0.14, -0.43], "O197": [0.67, 1.02, 3.19], "O152": [0.82, 3.06, 1.64], "O167": [-2.17, 2.5, 1.69]}, "end, those over 0.1 Å from the start": {"H221": [0.44, 0.84, 0.33], "O176": [-0.47, 1.06, 0.69], "Al98": [-1.59, -0.4, 0.04], "Al106": [0.64, -1.72, -0.71], "O156": [1.91, 1.11, -0.32], "Al63": [1.38, 2.75, -0.12], "O193": [-2.04, -0.74, 1.7], "O128": [-2.66, 0.89, -0.63], "Al74": [-0.48, 2.05, 2.34], "Al73": [-1.8, 2.44, -0.12], "O157": [-0.25, 2.97, -0.9], "O184": [2.4, -1.56, -1.14], "Al65": [3.17, -0.07, -0.39], "O116": [-0.16, -3.36, -1.08], "O197": [0.75, 1.11, 3.22], "O152": [0.91, 3.15, 1.64], "Al94": [-1.19, -2.13, 2.55], "O167": [-2.09, 2.55, 1.69], "O208": [-1.47, -3.4, 1.22], "Al75": [-4.36, 0.92, -0.24], "Al95": [-3.6, -0.62, 2.63]}}, "run_times": ["r²SCAN relaxation in our DFT code (220 atoms): 133 s on 16 vCPUs (AMD EPYC).", "r²SCAN single point with a search for lower states in our DFT code, 4 runs (220 atoms): 331 to 1,439 s each on 16 vCPUs (AMD EPYC, Intel Xeon).", "sketches of the reaction's routes from a model of springs: 7 s on 2 vCPUs (AMD EPYC).", "searches for saddles and their ends with a learned potential, and not DFT (220 atoms): 41 s on one shared H100.", "r²SCAN single point in our DFT code, 4 runs (220 atoms): 55 to 93 s each on 16 vCPUs (AMD EPYC 9755, Intel Xeon, Intel Xeon 6975P-C).", "r²SCAN relaxation of a reaction's end in our DFT code, 4 runs (220 atoms): 161 to 518 s each on 16 vCPUs (AMD EPYC, Intel Xeon).", "r²SCAN elastic band in our DFT code (220 atoms): 1,493 s on 16 vCPUs (Intel Xeon).", "HSE06 relaxation in our DFT code (220 atoms): 34 s on one H200.", "HSE06 single point with a search for lower states in our DFT code (220 atoms): 45 s on one H200.", "HSE06 relaxation of a reaction's end in our DFT code, 2 runs (220 atoms): 1,348 to 1,431 s each on 16 vCPUs (Intel Xeon).", "HSE06 elastic band in our DFT code (220 atoms): 2,338 s on 32 vCPUs (AMD EPYC).", "HSE06 single point with a search for lower states in our DFT code (220 atoms): 1,446 s on 32 vCPUs (Intel Xeon).", "HSE06 single point with a search for lower states in our DFT code, 2 runs (220 atoms): 41 s each on one H100.", "HISS single point with a search for lower states in our DFT code, 3 runs (220 atoms): 63 to 72 s each on one H100.", "HISS single point with a search for lower states in our DFT code (220 atoms): 961 s on 32 vCPUs (AMD EPYC).", "r²SCAN displacements of hydrogen in our DFT code, 3 runs (220 atoms): 137 to 491 s each on 16 vCPUs (AMD EPYC, Intel Xeon)."]}